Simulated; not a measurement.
{"formula": "Sc4BiS2", "space_group": "Cmcm", "property": "Raman spectrum", "method": {"name": "harmonic modes at Γ, from force constants by perturbation theory in r²SCAN", "program": "The DFT code, with our own scripts for the modes and their symmetries", "known_error": "In our tests on 8 metals, half of 23 measured Raman lines were met within 2.1%, but three were 13 to 15% off."}, "notes": ["Only a few kinds of bond are examined in naming a mode's motion, so it may also stretch others.", "The lines' areas aren't calculated.", "The k-points can move a metal's low modes far: in our tests a denser mesh raised one by half in one metal, and made a large imaginary one real in another.", "The vibrations are calculated without spin–orbit coupling, which can shift them with such heavy atoms."], "caution": "Some of these results are doubtful; see the notes after them.", "structure": {"cell": {"a": 3.846, "b": 12.199, "c": 12.442}, "sites": [["Sc", "4a", 0, 0, 0], ["Sc", "4c", 0, 0.425, 0.25], ["Sc", "8f", 0, 0.2599, 0.6144], ["Bi", "4c", 0, 0.1077, 0.25], ["S", "8f", 0, 0.3678, 0.0572]], "relaxed_in": "r²SCAN", "starting_structure": "a calculated one from the Alexandria database"}, "values": {"lines_allowed_by_symmetry": 18, "strongest_line_cm-1": null, "strongest_line_percent_of_area": null, "strongest_line_efficiency_1e-9_per_cm_per_sr": null, "total_efficiency_1e-9_per_cm_per_sr": null, "lines": [{"frequency_cm-1": 63, "symmetry": "B1g", "kinetic_energy_and_motion": "Bi 78%, Sc 20%"}, {"frequency_cm-1": 69, "symmetry": "Ag", "kinetic_energy_and_motion": "Bi 86%"}, {"frequency_cm-1": 73, "symmetry": "B3g", "kinetic_energy_and_motion": "Bi 97%"}, {"frequency_cm-1": 145, "symmetry": "B3g", "kinetic_energy_and_motion": "Sc 66%, S 34%"}, {"frequency_cm-1": 171, "symmetry": "Ag", "kinetic_energy_and_motion": "Sc 81%, S 15%"}, {"frequency_cm-1": 175, "symmetry": "B1g", "kinetic_energy_and_motion": "Sc 66%, Bi 21%"}, {"frequency_cm-1": 177, "symmetry": "B2g", "kinetic_energy_and_motion": "Sc 78%, S 22%"}, {"frequency_cm-1": 183, "symmetry": "B3g", "kinetic_energy_and_motion": "Sc 82%, S 16%"}, {"frequency_cm-1": 190, "symmetry": "Ag", "kinetic_energy_and_motion": "Sc 85%"}, {"frequency_cm-1": 196, "symmetry": "B1g", "kinetic_energy_and_motion": "Sc 92%"}, {"frequency_cm-1": 223, "symmetry": "B3g", "kinetic_energy_and_motion": "Sc 97%"}, {"frequency_cm-1": 231, "symmetry": "Ag", "kinetic_energy_and_motion": "Sc 79%, S 19%"}, {"frequency_cm-1": 309, "symmetry": "B1g", "kinetic_energy_and_motion": "S 77%, Sc 22%; stretches Sc–S"}, {"frequency_cm-1": 309, "symmetry": "B2g", "kinetic_energy_and_motion": "S 78%, Sc 22%; stretches Sc–S"}, {"frequency_cm-1": 322, "symmetry": "B3g", "kinetic_energy_and_motion": "S 85%; stretches Sc–S"}, {"frequency_cm-1": 324, "symmetry": "Ag", "kinetic_energy_and_motion": "S 80%, Sc 20%; stretches Sc–S"}, {"frequency_cm-1": 358, "symmetry": "Ag", "kinetic_energy_and_motion": "S 78%, Sc 22%; stretches Sc–S"}, {"frequency_cm-1": 389, "symmetry": "B3g", "kinetic_energy_and_motion": "S 63%, Sc 37%; stretches Sc–S"}], "optical_modes_by_where_symmetry_allows_them": {"Raman": "6Ag + 4B1g + 2B2g + 6B3g", "infrared": "7B1u + 7B2u + 4B3u", "neither Raman nor infrared": "3Au"}}, "ground_state": {"method": "r²SCAN", "program": "dft", "energy_above_hull_meV_per_atom": 9, "magnetic_order": "none"}, "notes_on_the_results": {"notes": ["In r²SCAN the crystal has no gap, so any laser would be in resonance.", "A separate calculation of its harmonic spectrum, by frozen waves, found no imaginary mode at its own wavevectors."]}, "run_times": {"this_property": ["r²SCAN DFPT Γ-point phonons with their ground state (14 atoms, 324 k-points): 56 min on 16 vCPUs (Intel Xeon)."]}}